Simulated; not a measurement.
{"formula": "Tm2S3", "space_group": "Ia-3", "property": "relaxed structure and ground state", "method": {"name": "BLYP", "program": "our DFT code", "in_general": "The crystal is relaxed with density functional theory in our DFT code, a plane-wave PAW code, using BLYP, a GGA functional, with spin. DFT starts from a learned potential's guess (PET-MAD or PET-OMat) where that lies near the starting structure, and from the starting structure too where the guess goes far. A few collinear magnetic orders are tried wherever a moment survives, and the relaxation keeps the starting symmetry unless such an order lowers it. All this is at 0 K, for perfectly ordered crystals, without zero-point energy, spin–orbit coupling, a Hubbard U or long-range dispersion forces.", "caveats": ["Tm's empty 4f level may really lie below the conduction band, and narrow the gap.", "Holding 4f in the core can leave false steps in formation energy against La and Lu, which keep it in the valence. We haven't measured them in BLYP. A frozen 4f shell overstates the lanthanides' contraction. In our r²SCAN tests against measured cells, insulators' volumes were typically 2% too large with Pr or Nd and 1 to 2% too small with Dy to Tm, against 0.5% too large with Y, La or Lu.", "Our PAW files hold the 4f electrons of Tm in the core, as those of a trivalent ion, so its 4f moments and levels are left out unless a method treats that shell by name."]}, "notes": ["Tm is calculated as trivalent, with its 4f electrons held in the core, so their moment and levels are left out. Its PAW file is pslibrary's, regenerated by Quantum ESPRESSO 7.5's atomic code with an added f projector that was set by agreement with VASP.", "Holding 4f in the core can leave false steps in formation energy against La and Lu, which keep it in the valence. We haven't measured them in BLYP. A frozen 4f shell overstates the lanthanides' contraction. In our r²SCAN tests against measured cells, insulators' volumes were typically 2% too large with Pr or Nd and 1 to 2% too small with Dy to Tm, against 0.5% too large with Y, La or Lu. Tm's empty 4f level may really lie below the conduction band, and narrow the gap."], "values": {"volume_Å3_per_atom": 25.79, "density_g_per_cm3": 5.59, "formation_energy_eV_per_atom": -2.194, "band_gap_eV": 2.42, "least_direct_gap_eV": 2.42, "magnetic_order_without_4f_moments": "none"}, "structure": {"cell": {"a": 12.731}, "sites": [["Tm", "8a", 0, 0, 0], ["Tm", "24d", 0.2963, 0, 0.25], ["S", "48e", 0.0904, 0.1424, 0.6335]], "relaxed_in": "BLYP", "starting_structure": "a measured one from the Crystallography Open Database", "before_relaxation": {"space_group": "Ia-3", "cell": {"a": 12.489}, "sites": [["Tm", "8a", 0, 0, 0], ["Tm", "24d", 0.2978, 0, 0.25], ["S", "48e", 0.0891, 0.1438, 0.6334]]}}, "measured": ["Measured at an unlisted temperature: a = 12.489 Å (Zhurnal Neorganicheskoi Khimii 35, 869, 1990; COD 1537163). The relaxed volume is 5.9% larger. In the measured cell, the relaxed fractional coordinates put every atom within 0.03 Å of its measured place."], "notes_on_the_results": {"notes": ["Relaxed Tm₂S₃: space group Ia-3, 40 atoms in the primitive cell, 25.79 Å³ per atom, 5.59 g/cm³", "Neighbours: Tm1 has 6 S at 2.74 Å [TmS₆ octahedron, angles 83 to 97°]. Tm2 has 6 S (2 at 2.74, 2 at 2.75 and 2 at 2.76 Å). S has 4 Tm (2 at 2.74, 1 at 2.75 and 1 at 2.76 Å).", "Formation energy: −2.194 eV per atom, from hcp Tm (space group P6_3/mmc) and orthorhombic S₈ (space group Fddd).", "Magnetism: no moments survive from a start with parallel spins. Tm's 4f moment is left out, since its 4f electrons are held in the core.", "Band gap (BLYP): 2.42 eV, direct, at Γ."]}, "run_times": {"this_calculation": ["The learned potential PET-OMat, first guess at the structure, which DFT may not use (40 atoms): 7 s on 4 vCPUs (Intel Xeon).", "Our DFT code, BLYP single point, 2 runs (40 atoms): 17 s (32 k-points) and 37 s (3×3×3 k-mesh, spin-polarised) on 4 vCPUs (AMD EPYC).", "Our DFT code, BLYP relaxation (40 atoms, 3×3×3 k-mesh, 8 steps): 42 s on 16 vCPUs (AMD EPYC).", "Our DFT code, BLYP single point with band energies, 2 runs (40 atoms, 2×2×2 k-mesh): 13 s (bands at 2 k-points) and 24 s (bands at 8 k-points) on 4 vCPUs (AMD EPYC).", "Together these used 18 vCPU-minutes."]}}